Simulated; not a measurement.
{"formula": "KSCN", "space_group": "Pbcm", "property": "large polarons", "method": {"name": "r²SCAN, by Fröhlich's model and Feynman's solution of it, from the band masses, the Born charges and the vibrations at Γ", "program": "dft", "known_error": "In our tests on six simple semiconductors and halides, the electrons' coupling lay within 20% of the value that follows from measurements in five (listed by Devreese, arXiv:cond-mat/0004497) and was half of it in CuCl (whose measured phonon we took from memory), and holes, edges of d or f bands and compounds of Pb, Bi or Po weren't tested."}, "notes": ["Masses are in electron masses, at the polar phonons' energy from each band edge, and α is the Fröhlich coupling. The model leaves out short-range forces, which can trap a carrier whatever its α.", "Here k is in the reciprocal vectors of the cell that is given.", "The remaining notes are on the crystal's structure and ground state.", "The gap in r²SCAN is typically 20 to 30% too narrow, by our tests."], "caution": "Some of these results are doubtful; see the notes after them.", "values": {"electron_frohlich_coupling": null, "electron_polaron_binding_meV": null, "electron_polaron_mass_m_e": null, "hole_frohlich_coupling": 6.71, "hole_polaron_binding_meV": null, "hole_polaron_mass_m_e": null, "mean_longitudinal_polar_phonon_meV": 24}, "structure": {"cell": {"a": 6.696, "b": 6.665, "c": 7.517}, "sites": [["K", "4c", 0.1967, 0.25, 0], ["C", "4d", 0.2313, 0.7102, 0.25], ["N", "4d", 0.1104, 0.5813, 0.25], ["S", "4d", 0.3975, 0.8887, 0.25]], "relaxed_in": "r²SCAN", "starting_structure": "a calculated one from the Materials Project"}, "ground_state": {"method": "r²SCAN", "program": "dft", "energy_above_hull_meV_per_atom": 34, "magnetic_order": "none"}, "notes_on_the_results": {"notes": ["ε∞ is 2.76 and ε₀ is 5.62, and 1/ε∞ − 1/ε₀, as a mean over directions, is 0.186. The longitudinal polar modes that screen most lie between 18 and 23 meV.", "Electrons, at a point near k = (0.5, 0.47, 0): the conductivity mass is 1.0, and α uses ⟨√m⟩² = 1.1, over 2 bands. Summed over the polar modes, α is 4.75, and with a mean phonon of 24 meV the length √(ħ/2mω) is 12.3 Å. The polaron is bound by 120 meV, and its mass is 4.0. The bands' mixing, which is left out, would make the polaron heavier. By direction and band, the masses run from about 0.45 to 1.6 or more, so one mass stands for them only roughly. None of these numbers for the electrons counts as a value, since in r²SCAN another valley at Γ, or a flat stretch of the band, lies within 0.05 eV of their edge, and the model leaves that out.", "Holes, at Γ: the conductivity mass is 1.5, and α uses ⟨√m⟩² = 2.0. Summed over the polar modes, α is 6.71, and with a mean phonon of 23 meV the length √(ħ/2mω) is 9.0 Å. The polaron is bound by 179 meV, and its mass is 97. With the band's anisotropy, the coupling is taken to add to the polaron's mass as α = 9.00 would in a round band. By direction and band, the masses run from about 0.90 to 20 or more, so one mass stands for them only roughly. The polaron's binding and mass count as no value, since so strongly coupled a carrier may well trap itself and hop, which a large polaron's model doesn't describe."]}, "run_times": {"this_property": ["r²SCAN DFPT Γ-point phonons, permittivity and Born charges with their ground state (16 atoms, 36 k-points, further k-points of its own for the field's response): 20 s on 16 vCPUs (AMD EPYC).", "r²SCAN single point with band energies, 2 runs (16 atoms, 36 k-points): 5 s (bands at 99 k-points) and 7 s (bands at 56 k-points) on 16 vCPUs (AMD EPYC).", "r²SCAN single point with band energies, 3 runs (16 atoms, 36 k-points): from 10 s (bands at 1 k-point) to 11 s (bands at 4 k-points) on 4 vCPUs (AMD EPYC), summing to 32 s.", "Together these used 11 vCPU-minutes."]}}